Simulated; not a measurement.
{"formula": "Bi2Ge3O9", "space_group": "P6_3/m", "property": "relaxed structure and ground state", "method": {"name": "vdW-DF-cx", "program": "VASP 6.6.1", "in_general": "The crystal is relaxed with density functional theory in VASP, a plane-wave PAW code, using vdW-DF-cx, a nonlocal van der Waals functional, with spin. DFT starts from a learned potential's guess (PET-MAD or PET-OMat) where that lies near the starting structure, and from the starting structure too where the guess goes far. A few collinear magnetic orders are tried wherever a moment survives, and the relaxation keeps the starting symmetry unless such an order lowers it. All this is at 0 K, for perfectly ordered crystals, without zero-point energy, spin–orbit coupling or a Hubbard U. VASP gives the energies, forces and stresses, and our own optimiser moves the atoms and the cell, with the stress corrected for the finite cutoff.", "caveats": ["Spin–orbit coupling, which is left out, may narrow this gap. In our tests on 266 insulators with bismuth, pooled over methods from PBE and r²SCAN to hybrids and G₀W₀, it took 0.45 eV off the gap in the median, and up to 1.7."]}, "values": {"volume_Å3_per_atom": 14.86, "density_g_per_cm3": 6.23, "formation_energy_eV_per_atom": -1.584, "band_gap_eV": 3.01, "least_direct_gap_eV": 3.01, "magnetic_order": "none"}, "structure": {"cell": {"a": 6.958, "c": 9.922}, "sites": [["Bi", "4f", "1/3", "2/3", 0.0315], ["Ge", "6h", 0.294, 0.0757, 0.25], ["O", "6h", 0.0679, 0.7953, 0.25], ["O", "12i", 0.0742, 0.6463, 0.6016]], "relaxed_in": "vdW-DF-cx", "starting_structure": "a measured one from the Crystallography Open Database", "before_relaxation": {"space_group": "P6_3/m", "cell": {"a": 7.006, "c": 9.786}, "sites": [["Bi", "4f", "1/3", "2/3", 0.0264], ["Ge", "6h", 0.2917, 0.0778, 0.25], ["O", "6h", 0.07, 0.803, 0.25], ["O", "12i", 0.082, 0.651, 0.605]]}}, "measured": ["Measured at an unlisted temperature: a = 7.006 Å and c = 9.786 Å (Zeitschrift für Kristallographie, 1979; COD 9008278). The relaxed volume is the same. In the measured cell, the relaxed fractional coordinates put every atom within 0.06 Å of its measured place."], "notes_on_the_results": {"notes": ["Relaxed Bi₂Ge₃O₉: space group P6_3/m, 28 atoms in the primitive cell, 14.86 Å³ per atom, 6.23 g/cm³", "Neighbours: Bi has 6 O (3 at 2.18 and 3 at 2.66 Å) [BiO₃ trigonal pyramid]. Ge has 4 O (2 at 1.75, 1 at 1.76 and 1 at 1.79 Å) [GeO₄ tetrahedron, angles 100 to 115°]. O1 has 2 Ge at 1.76 and 1.79 Å (127° apart). O2 has 1 Ge at 1.75 Å and 2 Bi at 2.18 and 2.66 Å. The shortest Ge–Ge distance is 3.19 Å and Bi–Ge 3.62 Å.", "The strongest bonds, judged by their lengths, form a three-dimensional network, which would be layers without the Bi–O bonds of 2.66 Å or more.", "Formation energy: −1.584 eV per atom, from rhombohedral Bi (space group R-3m), Ge (space group Fd-3m) and O₂ molecules.", "Magnetism: no moments survive from a start with parallel spins.", "Band gap (vdW-DF-cx): 3.01 eV, direct, at Γ. Spin–orbit coupling, which is left out, may narrow this gap. In our tests on 266 insulators with bismuth, pooled over methods from PBE and r²SCAN to hybrids and G₀W₀, it took 0.45 eV off the gap in the median, and up to 1.7."]}, "run_times": {"this_calculation": ["VASP, vdW-DF-cx single point (28 atoms, 18 k-points, spin-polarised, light settings): 1.9 min on 32 vCPUs (AMD EPYC).", "The learned potential PET-OMat, finite-difference Hessian to precondition DFT's relaxation, 2 runs (28 atoms): 10 to 11 s each on 4 vCPUs (Intel Xeon).", "VASP, vdW-DF-cx relaxation, 2 runs (28 atoms): 6.1 min (18 k-points, 5 steps) and 7.1 min (75 k-points, 3 steps) on 32 vCPUs (Intel Xeon).", "VASP, vdW-DF-cx single point with band energies (28 atoms, 48 k-points, bands at 41 k-points): 4.8 min on 32 vCPUs (Intel Xeon).", "Together these used 11 vCPU-hours."]}}